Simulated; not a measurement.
{"formula": "Nb3Mo2Ir", "space_group": "Cmmm", "property": "plasma frequency and Fermi velocity", "method": {"name": "r²SCAN", "program": "The DFT code and BoltzTraP2 26.3.1", "known_error": "In our tests on 28 metals, its plasma frequencies missed the measured ones by 13% in the median and were mostly too high, most of all in the magnets Fe and FeSn, at 1.7 and 2.6 times the measured."}, "notes": ["BoltzTraP2 interpolated the bands from 860 irreducible k-points. The sums over the Fermi surface are at 300 K, without spin–orbit coupling. The plasma frequency is Drude's, unscreened. All electrons are taken to have one mean free path λ, which isn't calculated. Correlations that make electrons heavier are left out."], "values": {"plasma_frequency_eV": 4.85, "rms_fermi_velocity_1e5_m_per_s": 5.87, "resistivity_times_mean_free_path_1e-16_ohm_m2": 13.0, "lowest_plasma_frequency_eV": 4.51, "highest_plasma_frequency_eV": 5.03, "resistivity_times_mean_free_path_along_best_axis_1e-16_ohm_m2": 11.8, "resistivity_times_mean_free_path_along_worst_axis_1e-16_ohm_m2": 16.3}, "structure": {"cell": {"a": 4.522, "b": 13.5, "c": 3.238}, "sites": [["Nb", "2a", 0, 0, 0], ["Nb", "4i", 0, 0.331, 0], ["Mo", "4j", 0, 0.164, 0.5], ["Ir", "2c", 0.5, 0, 0.5]], "relaxed_in": "r²SCAN", "starting_structure": "a calculated one from the Alexandria database"}, "ground_state": {"method": "r²SCAN", "program": "dft", "energy_above_hull_meV_per_atom": 11, "magnetic_order": "none"}, "notes_on_the_results": {"notes": ["The plasma frequency is 5.03 eV along c, 4.98 along a and 4.51 along b, with a root mean square of 4.85. On their own k-mesh, these sums have 0.43 states per eV and atom at the Fermi level.", "The resistivity times λ is 11.8 × 10⁻¹⁶ Ω m² along c, 11.9 along a and 16.3 along b, with a harmonic mean of 13.0."]}, "run_times": {"this_property": ["r²SCAN single point with band energies, 3 runs (6 atoms, 432 k-points): from 13 s (bands at 136 k-points) to 22 s (bands at 320 k-points) on 4 vCPUs (AMD EPYC), summing to 55 s.", "r²SCAN single point with band energies, 2 runs (6 atoms, 432 k-points): 4 s (bands at 342 k-points) and 11 s (bands at 860 k-points) on 16 vCPUs (AMD EPYC).", "BoltzTraP2, band interpolation and Boltzmann transport, 3 runs (6 atoms): from 7 s (7 bands, 136 irreducible k-points) to 12 s (8 bands, 860 irreducible k-points) on 4 vCPUs, summing to 29 s.", "Together these used 9.6 vCPU-minutes."]}}